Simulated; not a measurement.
{"formula": "Zn2NF", "space_group": "Pna2_1", "property": "spontaneous polarisation and its reversal", "method": {"name": "r²SCAN, by the Berry phase along a path from a relaxed non-polar structure, at 0 K", "program": "The DFT code, with our own scripts for that structure, the path, the branch and the barrier", "known_error": "In our tests on 22 ferroelectric phases, the polarisation at 0 K was typically 28% from the one measured at finite temperature and usually too high, by half or more in all five with barriers under 5 meV per atom. At worst it was 6.6 times the measured one in SrBi₂Ta₂O₉ and 3.5 times in Sn₂P₂S₆, or 1.9 and 2.3 times other published values, which we took up only after seeing those misses. No measurement tests the barrier or the field."}, "notes": ["The polarisation is the change from the reference, a non-polar structure halfway to the reversed crystal, on the one branch that the Berry phase follows over 7 points of a path from there to the crystal, which are interpolated and not relaxed. It is the charge that this route carries, and one that moves other atoms, or turns whole molecules, can give another size or the opposite sign.", "The reference was relaxed with its symmetry held, and is given with its own axes, origin and order of sites.", "The shifts of the crystal's sites run from the reference to the crystal, and are measured from the mean of the F atoms.", "The reference is the top of the path. Another route could be easier.", "The ideal field comes from the path's steepest slope of the energy against the polarisation, with the whole crystal turning over at once. Real crystals switch at far lower fields, by moving the walls between domains, if they don't break down first.", "Of six far references that were found, DFT was given only the two that a learned potential, PET-OMat, chose after relaxing each itself. No value here is the potential's.", "References were sought only in the crystal's primitive cell. An antipolar order that needs a larger cell wasn't tried, and could lie far lower, even below the crystal.", "The remaining notes are on the crystal's structure and ground state.", "The gap in r²SCAN is typically 20 to 30% too narrow, by our tests."], "caution": "Some of these results are doubtful; see the notes after them.", "structure": {"cell": {"a": 5.866, "b": 7.356, "c": 6.004}, "sites": [["Zn", "4a", 0.0285, 0.0037, 0], ["Zn", "4a", 0.0877, 0.6522, 0.2461], ["N", "4a", 0.0846, 0.1242, 0.7369], ["F", "4a", 0.0782, 0.5373, 0.5702]], "relaxed_in": "r²SCAN", "starting_structure": "a guess, made by putting other elements into another crystal's structure, and relaxing or resizing it with learned potentials"}, "values": {"spontaneous_polarisation_μC_per_cm2": 5.1, "switching_barrier_upper_bound_meV_per_atom": 10.0, "polar_well_depth_upper_bound_meV_per_atom": 10.0, "ideal_switching_field_upper_bound_MV_per_cm": 29.6, "its_components_along_the_axes_μC_per_cm2": {"c": -5.1}, "quanta_between_branches_μC_per_cm2": {"c": 37.1}, "shifts_along_the_polarisation_Å": {"Zn1": 0.42, "Zn2": 0.44, "N": 0.5, "F": 0.0}, "reference_band_gap_eV": 2.1, "reference_energy_above_the_crystal_meV_per_atom": 10.0, "reference_structure": {"space_group": "Pnma", "cell": {"a": 5.85, "b": 6.149, "c": 7.415}, "sites": [["Zn", "4a", 0, 0, 0], ["Zn", "4c", 0.1007, 0.25, 0.3455], ["N", "4c", 0.4317, 0.25, 0.379], ["F", "4b", 0, 0, 0.5]]}}, "ground_state": {"method": "r²SCAN", "program": "dft", "energy_above_hull_meV_per_atom": 8, "magnetic_order": "none"}, "notes_on_the_results": {"notes": ["The path has a gap at every point that was calculated.", "Another reference, in space group Pnma, lies 38.3 meV per atom above the crystal. Its unrelaxed path's barrier is 38.3 meV per atom. By that route the polarisation would be 32.0 μC/cm² along +c, since other atoms end in other places, and so more or less charge is carried across the crystal.", "Another reference, in space group Imma, lies 98.8 meV per atom above the crystal. Its unrelaxed path's barrier is 98.8 meV per atom. It gives the same polarisation.", "The search went on to far references, which take a large shear, or a shift of over 1.2 Å for some atom or 0.56 Å as a root mean square. Their paths' values are printed only for comparison, since a real crystal may well not switch by so long a route.", "A far one, in space group Cmce, lies 83.0 meV per atom above the crystal. Its unrelaxed path's barrier is 296 meV per atom, and it carries 5.1 μC/cm².", "A far one, in space group Cmce, lies 92.9 meV per atom above the crystal. Its unrelaxed path's barrier is 341 meV per atom, and it carries 5.1 μC/cm².", "The remaining notes are on the crystal's structure and ground state.", "The crystal lies 8 meV per atom above another structure of this formula, one from our own calculations in space group Pbam."]}, "run_times": {"this_property": ["r²SCAN relaxation, 8 runs (16 atoms): from 13 s (36 k-points, 6 steps) to 46 s (32 k-points, 11 steps) on 4 vCPUs (AMD EPYC), summing to 3.1 min.", "r²SCAN single point, 6 runs: from 10 s (8 atoms, 360 k-points) to 22 s (16 atoms, 160 k-points) on 4 vCPUs (AMD EPYC), summing to 1.7 min.", "r²SCAN single point with band energies, 4 runs (16 atoms): from 9 s to 11 s (both of those: 36 k-points, bands at 72 k-points) on 16 vCPUs (AMD EPYC), summing to 39 s.", "r²SCAN single point with band energies, 6 runs: from 7 s (8 atoms, 75 k-points, bands at 9 k-points) to 11 s (16 atoms, 36 k-points, bands at 11 k-points) on 4 vCPUs (AMD EPYC), summing to 56 s.", "r²SCAN single point with Berry-phase polarisation, 22 runs (16 atoms): from 63 s (180 k-points) to 2.1 min (6×6×6 k-mesh) on 4 vCPUs (AMD EPYC), summing to 37 min.", "r²SCAN single point with Berry-phase polarisation, 17 runs (16 atoms, 6×6×6 k-mesh): 31 to 83 s each on 16 vCPUs, summing to 19 min.", "The learned potential PET-OMat, screening of polarisation-switching paths (16 atoms, 6 paths): 51 s on 4 vCPUs (AMD EPYC).", "Together these used 8.2 vCPU-hours."]}}